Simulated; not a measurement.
{"material": "amorphous SiO₂/largely crystalline HfO₂ with an oxide layer of 75% Ta and 25% Ce", "family": "dipole layers between amorphous silica and largely crystalline hafnia", "design": {"dopant": "Ce", "codopant": "Ta", "share": 75}, "added_cations_1e14_per_cm2": {"Ce": 1.81, "Ta": 5.44}, "method": "Learned potentials made this structure. NEP89 quenched the two films, and PET-MAD relaxed them, and then, with every mass set to 25 u, melted the middle of the stack at 5000 K, held it at 3200 K for 4.5 ps, cooled it to 1400 K in 9 ps and then to 100 K, and relaxed it. r²SCAN at 500 eV (PAW, Γ point, dipole correction) then relaxed it for up to 12 steps, towards 0.12 eV/Å. Atoms tagged 0 stayed where the potentials put them, and those tagged 2 moved as one body. The undoped stacks' and crystalline oxides' values were calculated beforehand in the DFT code, with the same PAW files. A threshold shift is the vacuum step of a blank, which is the same stack with a layer of HfO₂, less this stack's.", "check_against_measurements": "This method missed its check: for six elements, differences between mean shifts were 0.32 V off, where 0.25 was allowed and predicting no change gives 0.44. That supports a large change's direction, and not its size. The other quantities are unchecked. No measured shift was compared for Ce.", "limits": "There is no silicon channel, gate metal or fixed charge, and the layer was put at the interface by hand. The potentials have no explicit long-range electrostatics. PET-MAD's energies favour large dipoles more than r²SCAN's do, so it probably exaggerates differences between layers. The slab's free faces can set its gap. The melt's height is fixed by an assumed volume for each oxide, which the added thickness mostly repeats.", "note": "This is one small glass. Its step scatters from glass to glass by 0.6 to 1.2 V, depending on the layer, so only the mean of many is a prediction. A state's shares are as the DFT code divides it among the atoms, and another division would give other shares.", "zero_of_the_shifts": "The blank only adds HfO₂ to HfO₂, which should shift nothing, yet its vacuum step lies 0.26 ± 0.05 V from that of the stack with no layer, for an unknown cause. So the zero of these shifts is unsure by about that much, and those from the blank were mostly more negative than the measured ones.", "threshold_shift_of_all_cells_V": {"mean": -0.377, "standard_error": 0.063, "cells": 125, "mean_from_the_stack_with_no_layer": -0.113}, "left_out_of_the_mean_because": "the gap was under 0.2 eV", "r2SCAN": {"vacuum_step_hafnia_less_silica_eV": -2.552, "slab_gap_eV": 0.031, "highest_filled_state_shares": {"O": 0.93, "Si": 0.05, "Hf": 0.0, "Ta": 0.0, "Ce": 0.02}, "lowest_empty_state_shares": {"O": 0.06, "Si": 0.0, "Hf": 0.0, "Ta": 0.0, "Ce": 0.94}, "threshold_shift_V": 1.169, "largest_force_left_eV_per_angstrom": 0.105, "dopants": {"Ce": {"effective_coordination_number": 4.92, "oxygen_bond_angstrom": 2.235, "share_of_its_oxygens_on_Si": 0.36, "share_of_its_oxygens_on_Hf": 0.45}, "Ta": {"effective_coordination_number": 4.95, "oxygen_bond_angstrom": 1.935, "share_of_its_oxygens_on_Si": 0.12, "share_of_its_oxygens_on_Hf": 0.62}}, "Si_O_Si_bridges": 44, "oxygens_on_one_Si": 8, "O_O_bonds": 0}, "structure_from_the_learned_potentials": {"cell_angstrom": [10.5, 10.5, 30.0], "elements": "O O O O O O O O Si O Si O O O Si O Si O O Si O Si O O Si Si Si O O O Si O O O Si O Si O O O Si O O O O O O O O Si Si Si Si O Si O O O O Si O O Si O Si O Si O O O Si Si Hf O O Hf Hf O O O O Hf O O O O O Hf O Hf O O O O Hf O O Hf O Hf O Hf O O O O O O Hf O O O O Hf Hf Hf O Hf O O Hf O O O Hf O Hf O O O Hf Hf O O Hf O Hf O O O Hf O Hf O Ta O O O O O O Ta O O O O O Ta O O Ce Ta O Ta Ce O O Ta O O O", "tags": "001010101101101100101000000111100101010101101000101000101111001110101011212122221212212111121121211212122211222212112122112122122122112111121211111111111111111111111111111", "positions_angstrom": [[5.346, 7.885, 5.758], [6.791, 5.822, 6.159], [6.747, 1.676, 10.357], [0.037, 2.566, 6.974], [7.616, 7.621, 12.283], [3.437, 4.273, 8.393], [9.584, 3.46, 14.689], [1.665, 0.792, 6.006], [4.109, 9.326, 11.665], [9.35, 1.373, 10.266], [1.586, 2.216, 6.768], [7.525, 4.973, 10.359], [0.616, 8.367, 12.082], [2.336, 8.826, 7.505], [7.911, 0.704, 9.798], [1.931, 3.604, 10.291], [7.77, 0.373, 6.607], [4.191, 5.452, 6.135], [6.934, 3.044, 14.415], [1.474, 7.513, 7.981], [5.245, 2.43, 12.425], [8.383, 5.905, 6.428], [7.542, 0.557, 8.203], [5.347, 9.317, 7.955], [9.937, 8.491, 6.218], [5.214, 8.133, 9.069], [2.143, 9.734, 6.144], [0.75, 5.793, 11.558], [4.752, 8.663, 13.022], [4.147, 8.395, 10.292], [1.186, 9.709, 12.801], [5.153, 6.782, 8.154], [8.458, 3.424, 8.294], [4.395, 5.908, 15.812], [2.932, 2.97, 9.208], [4.975, 0.11, 11.256], [5.375, 6.476, 6.557], [8.023, 9.79, 10.628], [8.534, 5.994, 8.054], [2.641, 9.886, 12.096], [9.028, 3.075, 6.796], [6.001, 0.561, 14.268], [10.13, 4.684, 9.594], [8.937, 9.77, 6.308], [9.373, 7.503, 10.402], [9.098, 7.178, 5.682], [3.725, 9.862, 5.703], [1.899, 6.135, 7.201], [0.242, 0.533, 12.46], [8.52, 4.809, 9.164], [7.922, 8.163, 10.743], [2.922, 4.879, 6.962], [5.168, 9.394, 6.326], [10.449, 7.977, 7.673], [9.848, 1.736, 11.773], [0.84, 8.941, 5.439], [6.647, 7.882, 9.816], [0.075, 3.19, 11.851], [8.793, 1.142, 15.677], [0.59, 4.336, 10.811], [6.382, 10.398, 5.893], [2.355, 1.893, 8.155], [0.415, 7.263, 10.89], [4.164, 2.294, 10.003], [5.612, 2.108, 13.949], [8.192, 1.866, 6.099], [5.271, 1.664, 10.98], [2.261, 3.598, 6.171], [1.443, 7.386, 9.614], [8.988, 4.465, 5.944], [8.34, 3.422, 13.61], [7.918, 6.509, 13.419], [3.878, 2.442, 24.135], [8.034, 0.716, 18.056], [2.589, 4.196, 24.505], [6.336, 6.034, 16.515], [1.213, 4.194, 23.036], [0.091, 9.445, 22.739], [7.87, 5.938, 22.545], [7.865, 9.439, 22.544], [4.148, 6.065, 18.597], [3.875, 9.442, 24.136], [5.471, 1.054, 17.124], [5.344, 5.943, 22.738], [5.029, 7.692, 24.557], [1.454, 2.601, 18.909], [2.617, 9.443, 22.553], [0.323, 4.229, 19.08], [1.406, 4.322, 20.871], [3.534, 2.172, 16.69], [6.706, 4.337, 20.88], [7.835, 7.691, 24.497], [6.655, 9.358, 19.124], [9.803, 3.211, 17.467], [1.212, 7.695, 23.037], [1.466, 7.711, 20.848], [2.584, 0.693, 24.507], [2.722, 9.523, 20.344], [6.678, 7.575, 20.825], [3.881, 5.942, 24.133], [9.218, 3.97, 20.284], [6.464, 4.194, 23.03], [4.261, 9.396, 18.877], [10.275, 7.695, 24.561], [5.031, 4.193, 24.558], [2.587, 7.696, 24.509], [1.326, 9.535, 14.452], [1.567, 0.637, 20.912], [9.123, 9.442, 24.128], [2.62, 5.946, 22.552], [0.093, 2.445, 22.739], [5.339, 9.445, 22.74], [4.161, 2.407, 18.772], [9.125, 2.444, 24.129], [5.45, 0.631, 19.187], [8.153, 2.259, 20.535], [5.027, 0.694, 24.56], [2.718, 2.355, 20.392], [7.834, 0.695, 24.493], [10.274, 0.694, 24.557], [0.179, 7.703, 19.232], [6.707, 2.528, 19.088], [7.836, 4.196, 24.506], [9.256, 7.708, 20.744], [6.456, 0.694, 23.028], [7.867, 2.452, 22.545], [8.203, 9.51, 20.466], [0.096, 5.946, 22.744], [10.278, 4.192, 24.559], [7.766, 9.14, 15.852], [1.21, 0.694, 23.035], [9.125, 5.942, 24.131], [1.586, 9.127, 18.576], [9.286, 9.114, 18.694], [6.459, 7.694, 23.027], [4.032, 7.658, 20.576], [2.859, 5.957, 20.444], [0.263, 0.317, 16.77], [1.027, 5.627, 16.109], [2.619, 2.44, 22.554], [8.11, 5.95, 20.382], [5.341, 2.445, 22.74], [5.464, 4.193, 19.235], [6.678, 6.024, 18.845], [8.954, 10.016, 16.974], [2.6, 7.796, 16.44], [8.527, 2.114, 12.678], [5.951, 4.14, 17.182], [2.937, 4.057, 17.126], [8.406, 5.723, 16.453], [6.705, 0.679, 20.901], [1.723, 9.44, 16.414], [3.071, 0.149, 16.519], [9.414, 6.857, 14.08], [3.997, 0.686, 20.58], [1.693, 2.294, 15.69], [5.734, 7.795, 17.194], [2.942, 5.88, 16.942], [9.264, 0.688, 20.584], [8.074, 4.928, 13.077], [5.783, 9.027, 14.835], [5.452, 7.831, 19.192], [9.589, 6.015, 18.871], [10.392, 2.272, 15.989], [7.124, 2.306, 16.763], [4.535, 2.577, 15.049], [6.773, 6.758, 14.58], [9.932, 6.526, 15.836], [3.933, 4.233, 20.554], [10.318, 8.195, 16.638], [1.604, 5.99, 18.772]]}, "structure_after_r2SCAN": {"cell_angstrom": [10.5, 10.5, 30.0], "elements": "O O O O O O O O Si O Si O O O Si O Si O O Si O Si O O Si Si Si O O O Si O O O Si O Si O O O Si O O O O O O O O Si Si Si Si O Si O O O O Si O O Si O Si O Si O O O Si Si Hf O O Hf Hf O O O O Hf O O O O O Hf O Hf O O O O Hf O O Hf O Hf O Hf O O O O O O Hf O O O O Hf Hf Hf O Hf O O Hf O O O Hf O Hf O O O Hf Hf O O Hf O Hf O O O Hf O Hf O Ta O O O O O O Ta O O O O O Ta O O Ce Ta O Ta Ce O O Ta O O O", "tags": "001010101101101100101000000111100101010101101000101000101111001110101011212122221212212111121121211212122211222212112122112122122122112111121211111111111111111111111111111", "positions_angstrom": [[5.346, 7.885, 5.758], [6.791, 5.822, 6.159], [6.777, 1.666, 10.33], [0.037, 2.566, 6.974], [7.554, 7.684, 12.186], [3.437, 4.273, 8.393], [9.437, 3.471, 14.537], [1.665, 0.792, 6.006], [4.035, 9.352, 11.568], [9.381, 1.414, 10.17], [1.586, 2.216, 6.768], [7.505, 4.993, 10.337], [0.582, 8.384, 11.988], [2.336, 8.826, 7.505], [7.947, 0.713, 9.761], [1.945, 3.586, 10.316], [7.77, 0.373, 6.607], [4.191, 5.452, 6.135], [6.807, 3.092, 14.221], [1.474, 7.513, 7.981], [5.162, 2.471, 12.247], [8.383, 5.905, 6.428], [7.542, 0.557, 8.203], [5.347, 9.317, 7.955], [9.937, 8.491, 6.218], [5.214, 8.133, 9.069], [2.143, 9.734, 6.144], [0.759, 5.796, 11.558], [4.584, 8.686, 12.958], [4.112, 8.371, 10.254], [1.131, 9.746, 12.647], [5.153, 6.782, 8.154], [8.458, 3.424, 8.294], [4.186, 5.836, 15.502], [2.932, 2.97, 9.208], [4.982, 0.084, 11.183], [5.375, 6.476, 6.557], [8.1, 9.809, 10.592], [8.534, 5.994, 8.054], [2.572, 9.972, 11.93], [9.028, 3.075, 6.796], [5.917, 0.614, 14.112], [10.119, 4.684, 9.617], [8.937, 9.77, 6.308], [9.362, 7.46, 10.358], [9.098, 7.178, 5.682], [3.725, 9.862, 5.703], [1.899, 6.135, 7.201], [0.178, 0.559, 12.383], [8.52, 4.809, 9.164], [7.943, 8.19, 10.669], [2.922, 4.879, 6.962], [5.168, 9.394, 6.326], [10.449, 7.977, 7.673], [9.818, 1.77, 11.688], [0.84, 8.941, 5.439], [6.661, 7.927, 9.764], [0.055, 3.206, 11.846], [8.672, 1.102, 15.411], [0.606, 4.341, 10.814], [6.382, 10.398, 5.893], [2.355, 1.893, 8.155], [0.402, 7.239, 10.844], [4.188, 2.242, 9.881], [5.498, 2.137, 13.758], [8.192, 1.866, 6.099], [5.276, 1.63, 10.86], [2.261, 3.598, 6.171], [1.453, 7.36, 9.602], [8.988, 4.465, 5.944], [8.226, 3.451, 13.428], [7.787, 6.528, 13.268], [3.65, 2.404, 23.802], [7.835, 0.666, 17.776], [2.361, 4.157, 24.172], [6.109, 5.966, 16.219], [0.984, 4.156, 22.702], [-0.138, 9.406, 22.405], [7.642, 5.899, 22.211], [7.637, 9.401, 22.211], [3.964, 6.048, 18.307], [3.647, 9.404, 23.802], [5.313, 0.984, 16.829], [5.115, 5.905, 22.404], [4.801, 7.654, 24.223], [1.264, 2.576, 18.568], [2.388, 9.404, 22.219], [0.126, 4.205, 18.77], [1.18, 4.281, 20.548], [3.367, 2.145, 16.413], [6.487, 4.3, 20.554], [7.606, 7.653, 24.163], [6.473, 9.292, 18.804], [9.562, 3.13, 17.248], [0.984, 7.657, 22.704], [1.248, 7.665, 20.536], [2.356, 0.654, 24.174], [2.535, 9.485, 20.039], [6.441, 7.509, 20.506], [3.652, 5.904, 23.8], [9.008, 3.969, 19.972], [6.236, 4.156, 22.697], [4.076, 9.348, 18.578], [10.047, 7.657, 24.227], [4.803, 4.155, 24.224], [2.358, 7.657, 24.175], [1.253, 9.537, 14.28], [1.36, 0.6, 20.58], [8.895, 9.404, 23.795], [2.392, 5.908, 22.218], [-0.135, 2.407, 22.406], [5.111, 9.407, 22.407], [3.98, 2.334, 18.484], [8.897, 2.406, 23.795], [5.263, 0.568, 18.874], [7.953, 2.241, 20.213], [4.798, 0.656, 24.226], [2.506, 2.304, 20.062], [7.605, 0.657, 24.16], [10.045, 0.655, 24.224], [-0.023, 7.674, 18.917], [6.514, 2.496, 18.777], [7.608, 4.158, 24.172], [9.025, 7.653, 20.408], [6.228, 0.656, 22.694], [7.639, 2.413, 22.212], [8.006, 9.496, 20.146], [-0.132, 5.907, 22.411], [10.05, 4.154, 24.226], [7.651, 9.09, 15.605], [0.982, 0.656, 22.702], [8.897, 5.903, 23.798], [1.417, 9.091, 18.302], [9.137, 9.133, 18.441], [6.231, 7.656, 22.694], [3.819, 7.617, 20.279], [2.652, 5.924, 20.125], [0.128, 0.287, 16.538], [0.844, 5.528, 15.859], [2.39, 2.402, 22.22], [7.904, 5.905, 20.039], [5.112, 2.407, 22.406], [5.243, 4.133, 18.92], [6.481, 5.979, 18.515], [8.823, 9.992, 16.71], [2.467, 7.757, 16.188], [8.451, 2.129, 12.531], [5.735, 4.068, 16.886], [2.804, 4.015, 16.912], [8.166, 5.605, 16.174], [6.511, 0.644, 20.57], [1.595, 9.402, 16.203], [2.947, 0.11, 16.293], [9.278, 6.866, 13.953], [3.799, 0.642, 20.272], [1.545, 2.264, 15.431], [5.526, 7.757, 16.879], [2.743, 5.826, 16.64], [9.062, 0.675, 20.302], [7.971, 4.955, 12.917], [5.6, 9.072, 14.758], [5.245, 7.773, 18.896], [9.393, 5.99, 18.499], [10.252, 2.232, 15.776], [6.972, 2.269, 16.485], [4.368, 2.597, 14.797], [6.586, 6.761, 14.365], [9.734, 6.438, 15.689], [3.709, 4.191, 20.228], [10.168, 8.129, 16.455], [1.408, 5.956, 18.464]]}, "run_times": ["melt and quench of 2 cells with the learned potential PET-MAD, 64 runs (171 atoms): 2,213 to 5,624 s each on 4 vCPUs (AMD EPYC, Intel Xeon).", "r²SCAN relaxation, 128 runs (171 atoms): 453 to 12,162 s each on 16 vCPUs (AMD EPYC, Intel Xeon).", "HSE06 single point, 4 runs (171 atoms): 829 to 1,451 s each on 16 vCPUs (Intel Xeon)."]}